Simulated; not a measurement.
{"formula": "LaFe4P12", "space_group": "Im-3", "property": "plasma frequency and Fermi velocity", "method": {"name": "r²SCAN", "program": "The DFT code and BoltzTraP2 26.3.1", "known_error": "In our tests on 28 metals, its plasma frequencies missed the measured ones by 13% in the median and were mostly too high, most of all in the magnets Fe and FeSn, at 1.7 and 2.6 times the measured."}, "notes": ["BoltzTraP2 interpolated the bands from 57 irreducible k-points. The sums over the Fermi surface are at 300 K, without spin–orbit coupling. The plasma frequency is Drude's, unscreened. All electrons are taken to have one mean free path λ, which isn't calculated. Correlations that make electrons heavier are left out."], "values": {"plasma_frequency_eV": 1.63, "rms_fermi_velocity_1e5_m_per_s": 1.71, "resistivity_times_mean_free_path_1e-16_ohm_m2": 36.6}, "structure": {"cell": {"a": 7.804}, "sites": [["La", "2a", 0, 0, 0], ["Fe", "8c", 0.25, 0.25, 0.25], ["P", "24g", 0, 0.1515, 0.3537]], "relaxed_in": "r²SCAN", "starting_structure": "a measured one from the Crystallography Open Database"}, "ground_state": {"method": "r²SCAN", "program": "dft", "energy_above_hull_meV_per_atom": 0, "magnetic_order": "none"}, "notes_on_the_results": {"notes": ["The remaining notes are on the crystal's structure and ground state.", "The ground state's Fermi level lies about 1.0 eV below a gap of about 0.4 eV, with 1 hole between them for every 17 atoms."]}, "run_times": {"this_property": ["r²SCAN single point with band energies (17 atoms, 6×6×6 k-mesh, bands at 24 k-points): 22 s on 4 vCPUs (AMD EPYC).", "r²SCAN single point with band energies, 2 runs (17 atoms, 6×6×6 k-mesh): 11 s (bands at 57 k-points) and 42 s (bands at 320 k-points) on 16 vCPUs.", "BoltzTraP2, band interpolation and Boltzmann transport, 2 runs (17 atoms, 9 bands): 3 s (24 irreducible k-points) and 3 s (57 irreducible k-points) on 4 vCPUs (Intel Xeon).", "Together these used 16 vCPU-minutes."]}}